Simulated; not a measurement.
{"material": "P-62m TaN(10-11) on Pm-3m HoTl(100)", "family": "joints between two conductors", "design": {"substrate": "HoTl", "film": "TaN", "fit": 1}, "method": "One abrupt interface between two stoichiometric slabs in vacuum, at 0 K, with the film strained to the substrate. Indices are on the axes of each space group's standard setting. Each crystal was relaxed beforehand in r²SCAN+rVV10 in VASP. The learned potential PET-MAD ranked its faces and endings, and with D3 chose the arrangement, and but for magnetic metals and some other magnets set the film's thinning and inner displacements and each slab's far face, which DFT holds as they are. r²SCAN+rVV10 in our DFT code (PAW, 480 eV, dipole correction) relaxed up to 6 Å on each side of the interface, and the same atoms of each slab alone, for up to three pairs of endings. The values are those of the pair with the highest work of separation less the cost of its two cuts, which is the potential's less what the bare slabs gain in DFT.", "check_against_measurements": {"summary": "The works were compared with published values for 30 pairs. The 6 pairs of solid elements, whose values rest on estimated surface energies, were 0.27 J/m² off (root mean square), but the 24 of a metal on a carbide, nitride or boride, mostly measured as liquid drops and then raised by 28% (the median by which the solid metals' calculated surface energies exceed their liquids' measured surface tensions), were 1.3 J/m² too high on average, and their differences hardly beat predicting none (1.15 against 1.26 J/m²). The work functions of 41 faces, nearly all of elements, were 0.31 eV off, and 0.11 eV too low on average. Works between other compounds, and the distance, are unchecked. About a fifth of the library was added after this comparison: most of its magnets, ordered alloys and semimetals, every crystal of over 24 atoms, and those with Pr, Nd or a noble gas.", "properties": {"work of separation": {"bar": "missed, with an error in a change of 1.18 J/m², against a bar of 0.45 and 1.44 for predicting no change", "least_change_taken_as_resolved": "1.45 J/m²"}, "contact potential": {"bar": "missed, with an error in a change of 0.41 eV, against a bar of 0.30 and 0.82 for predicting no change", "least_change_taken_as_resolved": "0.45 eV"}}}, "known_limit": "Where our DFT code holds a lanthanide's 4f shell in the core, it uses pslibrary's PAW files with an added f projector. That projector was set by agreement with VASP, so a repeat in VASP isn't wholly independent.", "warnings": ["The 4f electrons of Ho are held in the core, as for a trivalent atom, by pslibrary's PAW files with an added f projector that was set by agreement with VASP.", "Nothing tests how far the two crystals would react in time, or whether this interface could be grown. Other faces, endings or oxygen contents can give very different values."], "substrate": {"formula": "HoTl", "space_group": "Pm-3m", "lattice_lengths_A": [3.731, 3.731, 3.731], "face": "(100)", "cells_in_the_ending": 1, "outer_planes_before_relaxing": "Ho, Tl at 1.9 Å", "on_the_relaxed_bare_face": "each element's outermost atom lies at a depth of 0.0 Å for Ho and 1.7 Å for Tl", "bare_work_function_eV": 3.51}, "film": {"formula": "TaN", "space_group": "P-62m", "lattice_lengths_A": [5.193, 5.193, 2.905], "face": "(10-11)", "cells_in_the_ending": 1, "outer_planes_before_relaxing": "N, Ta at 0.6 Å, TaN at 1.0 Å, Ta at 1.4 Å", "on_the_relaxed_bare_face": "each element's outermost atom lies at a depth of 0.0 Å for N and 0.6 Å for Ta", "note": "The lattice lengths are the unstrained crystal's, and the bare levels the strained film's.", "bare_work_function_eV": 4.09}, "fit": "2 cells of TaN(10-11) on 4 of HoTl(100), with [1-210] along [011], in 55.7 Å² and 92 atoms; the film is strained by +1.6% and −1.4% in the plane and +0.1% along its normal", "values": {"work_of_separation_J_per_m2": 3.3, "shortest_distance_across_A": 2.34, "contact_potential_eV": 0.58}, "standard_errors": {}, "definitions": {"work_of_separation_J_per_m2": "The energy to part the interface into two relaxed slabs, with the film still strained.", "shortest_distance_across_A": "The shortest distance between an atom of the substrate and one of the film.", "contact_potential_eV": "The film's work function less the substrate's, on the bare faces that join."}, "search": ["the learned potential PET-MAD, with D3's dispersion, relaxed 32 placings of 2 pairs of endings, and has a work of separation of 3.24 J/m² for this one", "HoTl ends, before relaxing and in one cell of its face, in Ho, Tl at 1.9 Å", "TaN ends, before relaxing and in one cell of its face, in N, Ta at 0.6 Å, TaN at 1.0 Å, Ta at 1.4 Å", "the potential has no spin, and was given Y in place of Ho"], "other_endings": [], "bonding": "shortest distance across 2.34 Å (N–Ho, the film's atom first); contacts within 1.17 times their covalent radii and 0.7 Å of both atoms' shortest: N–Ho 9.0 per nm² at 2.34–2.52 Å, Ta–Ho 5.4 per nm² at 2.91–3.07 Å", "structure": {"cell_A": [[3.731, 3.731, 0.0], [-7.462, 7.462, 0.0], [0.0, 0.0, 40.32]], "symbols": "Tl Ho Tl Ho Tl Ho Tl Ho Tl Ho Tl Ho Tl Ho Tl Ho Tl Ho Tl Ho Tl Ho Tl Ho Tl Ho Tl Ho Tl Ho Tl Ho N Ta Ta N Ta N N Ta Ta N Ta N N Ta Ta N Ta N N Ta Ta N Ta N N Ta Ta N Ta N N Ta Ta N Ta N N Ta Ta N Ta N N Ta Ta N Ta N N Ta Ta N Ta N N Ta Ta N Ta N", "substrate_atoms": 32, "positions_from_the_learned_potential_A": [[-1.86, 5.59, 6.9], [-3.73, 3.73, 8.64], [-1.86, 5.6, 10.49], [-3.73, 3.73, 12.43], [-1.87, 5.6, 14.3], [0.02, 7.44, 16.18], [-1.87, 5.59, 18.11], [-3.95, 3.95, 19.77], [-1.86, 9.32, 6.9], [-3.73, 7.46, 8.64], [-5.59, 5.6, 10.49], [-3.73, 7.46, 12.43], [-1.87, 9.33, 14.3], [-3.76, 7.44, 16.26], [-2.03, 9.42, 18.1], [-3.67, 7.3, 20.44], [-5.6, 9.32, 6.9], [-7.46, 7.46, 8.64], [-5.59, 9.33, 10.49], [0.0, 0.0, 12.43], [-5.6, 9.33, 14.3], [3.65, 3.77, 16.24], [-5.56, 9.19, 18.28], [-3.75, 11.06, 20.24], [1.87, 5.59, 6.9], [0.0, 3.73, 8.64], [-1.86, 1.87, 10.49], [0.0, 3.73, 12.43], [1.87, 5.6, 14.3], [0.06, 3.74, 16.25], [-1.73, 1.97, 18.26], [0.23, 3.87, 20.0], [-3.49, 8.69, 33.42], [-5.31, 9.18, 32.82], [-1.32, 1.35, 32.54], [1.11, 3.55, 32.64], [-6.3, 6.4, 32.18], [0.49, 1.01, 31.63], [-4.49, 9.76, 31.04], [0.96, 2.84, 30.51], [-4.2, 7.96, 30.13], [-5.66, 6.54, 30.12], [-0.03, 0.11, 29.72], [-0.57, 2.12, 29.16], [1.87, 3.39, 28.62], [-5.74, 5.82, 28.08], [-5.31, 9.09, 27.67], [-6.77, 7.66, 27.67], [-1.14, 1.2, 27.28], [-3.55, 8.82, 26.71], [0.76, 4.5, 26.2], [-6.85, 6.91, 25.61], [1.05, 2.73, 25.23], [-0.41, 1.29, 25.25], [-4.12, 7.91, 24.79], [-4.65, 9.91, 24.26], [-5.95, 7.43, 23.73], [-0.55, 0.61, 23.2], [-0.01, 3.77, 22.89], [-3.41, 7.99, 22.72], [-5.31, 9.03, 22.4], [1.75, 3.55, 21.75], [-1.62, 3.09, 33.42], [-3.45, 3.58, 32.82], [-3.18, 6.95, 32.54], [-4.49, 5.42, 32.64], [-0.71, 4.54, 32.18], [-1.37, 6.61, 31.63], [-2.63, 4.16, 31.04], [-4.64, 4.7, 30.51], [-2.34, 2.37, 30.13], [-0.07, 4.68, 30.12], [-1.9, 5.7, 29.72], [-2.44, 7.72, 29.16], [-3.72, 5.26, 28.62], [-0.14, 3.95, 28.08], [-3.45, 3.49, 27.67], [-1.18, 5.79, 27.67], [-3.01, 6.81, 27.26], [-1.68, 3.23, 26.75], [-4.84, 6.37, 26.16], [-1.25, 5.07, 25.64], [-4.57, 4.61, 25.21], [-2.28, 6.9, 25.21], [-2.25, 2.32, 24.88], [-2.77, 4.35, 24.32], [-0.34, 5.58, 23.77], [-2.38, 6.18, 23.15], [-5.65, 5.67, 22.67], [-1.52, 2.44, 22.87], [-3.34, 3.42, 22.54], [-3.79, 5.34, 21.72]], "relaxed_positions_A": [[-1.86, 5.59, 6.9], [-3.73, 3.73, 8.64], [-1.86, 5.6, 10.49], [-3.73, 3.73, 12.43], [-1.87, 5.6, 14.3], [0.0, 7.47, 16.14], [-1.9, 5.61, 17.99], [-3.98, 3.96, 19.64], [-1.86, 9.32, 6.9], [-3.73, 7.46, 8.64], [-5.59, 5.6, 10.49], [-3.73, 7.46, 12.43], [-1.87, 9.33, 14.3], [-3.79, 7.48, 16.26], [-2.05, 9.41, 18.02], [-3.62, 7.26, 20.38], [-5.6, 9.32, 6.9], [-7.46, 7.46, 8.64], [-5.59, 9.33, 10.49], [0.0, 0.0, 12.43], [-5.6, 9.33, 14.3], [3.65, 3.79, 16.24], [-5.57, 9.22, 18.28], [-3.68, 11.02, 20.17], [1.87, 5.59, 6.9], [0.0, 3.73, 8.64], [-1.86, 1.87, 10.49], [0.0, 3.73, 12.43], [1.87, 5.6, 14.3], [0.08, 3.75, 16.25], [-1.74, 2.04, 18.23], [0.23, 3.95, 19.93], [-3.49, 8.65, 33.31], [-5.31, 9.14, 32.71], [-1.31, 1.31, 32.43], [1.12, 3.52, 32.53], [-6.3, 6.36, 32.07], [0.5, 0.97, 31.52], [-4.49, 9.72, 30.93], [0.96, 2.8, 30.4], [-4.2, 7.93, 30.02], [-5.66, 6.51, 30.02], [-0.03, 0.07, 29.61], [-0.57, 2.08, 29.05], [1.88, 3.36, 28.52], [-5.74, 5.78, 27.97], [-5.31, 9.05, 27.56], [-6.77, 7.62, 27.57], [-1.14, 1.16, 27.17], [-3.54, 8.78, 26.6], [0.76, 4.47, 26.11], [-6.84, 6.86, 25.5], [1.06, 2.68, 25.15], [-0.41, 1.24, 25.16], [-4.11, 7.87, 24.66], [-4.64, 9.87, 24.16], [-5.95, 7.4, 23.62], [-0.53, 0.58, 23.09], [0.01, 3.71, 22.82], [-3.39, 7.95, 22.65], [-5.32, 8.99, 22.27], [1.76, 3.55, 21.69], [-1.62, 3.06, 33.31], [-3.44, 3.55, 32.71], [-3.18, 6.91, 32.43], [-4.48, 5.38, 32.53], [-0.7, 4.5, 32.07], [-1.37, 6.57, 31.52], [-2.62, 4.12, 30.93], [-4.64, 4.67, 30.4], [-2.33, 2.33, 30.02], [-0.06, 4.64, 30.02], [-1.89, 5.67, 29.61], [-2.44, 7.68, 29.05], [-3.72, 5.22, 28.52], [-0.14, 3.91, 27.97], [-3.44, 3.46, 27.56], [-1.17, 5.75, 27.57], [-3.01, 6.77, 27.15], [-1.67, 3.19, 26.63], [-4.84, 6.34, 26.07], [-1.25, 5.03, 25.53], [-4.55, 4.58, 25.11], [-2.27, 6.87, 25.11], [-2.25, 2.28, 24.77], [-2.76, 4.31, 24.21], [-0.33, 5.55, 23.67], [-2.34, 6.13, 23.05], [-5.64, 5.65, 22.55], [-1.51, 2.38, 22.81], [-3.32, 3.38, 22.41], [-3.74, 5.29, 21.64]], "largest_force_eV_per_A": 0.018}, "run_times": ["structure search with the learned potential PET-MAD and D3 (92 atoms): 168 s on 16 vCPUs (AMD EPYC).", "r²SCAN+rVV10 relaxation of a slab in our DFT code, 3 runs (32 to 92 atoms): 106 to 422 s each on 16 vCPUs (Intel Xeon).", "r²SCAN+rVV10 single point of a slab in our DFT code, 3 runs (32 to 92 atoms): 54 to 150 s each on 16 vCPUs (AMD EPYC, Intel Xeon)."]}